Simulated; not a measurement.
{"formula": "CuTaN2", "space_group": "R-3m", "property": "lattice thermal conductivity", "of": {"temperature_K": 300}, "method": {"name": "harmonic phonons by finite displacements in r²SCAN", "program": "Our DFT code for the forces and phonopy 4.13 for the interpolation, with our own scripts for the force constants and sums", "known_error": "In our tests of r²SCAN, 11 of 136 crystals with a measured structure had an imaginary mode, and in 7 crystals whose lowest mode was at 20i to 73i cm⁻¹, VASP's lay within 9 cm⁻¹ of it."}, "notes": ["Wavevectors q are in the reciprocal axes of the conventional cell.", "The values leave out spin–orbit coupling."], "values": {"conductivity_W_per_m_K": null}, "structure": {"cell": {"a": 3.139, "c": 17.389}, "sites": [["Cu", "3a", 0, 0, 0], ["Ta", "3b", 0, 0, 0.5], ["N", "6c", 0, 0, 0.1061]], "relaxed_in": "r²SCAN", "starting_structure": "a calculated one from the Materials Project"}, "ground_state": {"method": "r²SCAN", "program": "our DFT code", "energy_above_hull_meV_per_atom": 149, "magnetic_order": "none"}, "notes_on_the_results": {"notes": ["No conductivity was calculated, since the Boltzmann equation needs every phonon to be real.", "There are imaginary modes at 4 of the 8 wavevectors that were calculated. The lowest calculated mode is 77i cm⁻¹ at q = (0, 1/2, 1). It has 90% of its kinetic energy on Ta, and moves the atoms mostly along c. Ta moves furthest. So the crystal would distort at 0 K, unless zero-point motion prevents it. Heat can make such a structure stable, which harmonic phonons can't show.", "The remaining notes are on the crystal's structure and ground state.", "At its size, the gap in r²SCAN is typically 20 to 40% too narrow, by our tests, and can be under half the real one."]}, "run_times": {"this_property": ["Our DFT code, r²SCAN single point, 7 runs (4 atoms, 1,600 k-points): 9 to 36 s each on 4 vCPUs (AMD EPYC), summing to 3.2 min.", "Our DFT code, r²SCAN single point, 27 runs: from 14 s (8 atoms, 800 k-points) to 48 s (16 atoms, 400 k-points) on 16 vCPUs (AMD EPYC), summing to 12 min.", "Our DFT code, r²SCAN DFPT permittivity and Born charges with their ground state (4 atoms, 500 k-points, 1,372-point k-mesh for the density and further k-points of its own for the field's response): 50 s on 4 vCPUs (AMD EPYC).", "phonopy, phonon spectrum and thermal properties from given force constants (4 atoms): 2 s on 4 vCPUs (Intel Xeon).", "phonopy, phonon density of states from given force constants (4 atoms): 2 s on 4 vCPUs (Intel Xeon).", "Together these used 3.5 vCPU-hours."]}}